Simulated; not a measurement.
{"formula": "Bi6MnSe10", "space_group": "R-3m", "property": "band gap and magnetic moments under pressure", "method": {"name": "r²SCAN+rVV10, from cells of slightly less and more volume with the shape and atoms relaxed, at 0 K", "program": "dft", "known_error": "In our tests of r²SCAN on nine mostly stiff crystals without moments, the gap's dE/d ln V was on average 1.0 eV from the measured one and its dE/dP 7 meV per GPa, though a soft crystal's error per GPa can be many times that, and those tests say nothing of a magnet's slopes."}, "notes": ["Its molecules, chains or layers are only weakly bound to one another, so the modulus, and any slope per GPa, is rough.", "Spin–orbit coupling is left out. With Bi it can narrow the gap or close it, and change its slope.", "The remaining notes are on the crystal's structure and ground state.", "Without spin–orbit coupling, the gap in r²SCAN+rVV10 of a compound of Pb, Bi or Po can be far wider than the real one, as it is in PbTe and Bi₂Te₃.", "r²SCAN+rVV10 can choose the wrong magnetic order, or give one to a crystal that really has none."], "caution": "Some of these results are doubtful; see the notes after them.", "values": {"gap_slope_with_pressure_meV_per_GPa": null, "gap_slope_with_log_volume_eV": null, "least_direct_gap_slope_with_log_volume_eV": 3.85, "log_moment_slope_with_log_volume": 0.0, "hydrostatic_bulk_modulus_GPa": 32.8}, "structure": {"cell": {"a": 4.109, "c": 97.428}, "sites": [["Bi", "6c", 0, 0, 0.2372], ["Bi", "6c", 0, 0, 0.2983], ["Bi", "6c", 0, 0, 0.4694], ["Mn", "3a", 0, 0, 0], ["Se", "6c", 0, 0, 0.051], ["Se", "6c", 0, 0, 0.1161], ["Se", "6c", 0, 0, 0.1811], ["Se", "6c", 0, 0, 0.3478], ["Se", "6c", 0, 0, 0.4133]], "relaxed_in": "r²SCAN+rVV10", "starting_structure": "a guess, made by putting other elements into another crystal's structure, and relaxing or resizing it with learned potentials"}, "ground_state": {"method": "r²SCAN+rVV10", "program": "dft", "energy_above_hull_meV_per_atom": 8, "band_gap_eV": 0.69, "magnetic_order": "ferromagnetic", "kind_of_order_is_decided_in_this_method": false}, "notes_on_the_results": {"notes": ["With 2% less and more volume (steps of 0.02 in ln V), and the shape and atoms relaxed, in the same magnetic order, the pressure changes by +0.74 and −0.57 GPa, which is a bulk modulus of 32.8 GPa. Each 1% of volume changes a by 0.17% and c by 0.67%.", "The r²SCAN+rVV10 gap changes by −80 meV when squeezed and by +52 meV when stretched. Those make no single slope, as the top of the valence bands moves to another k-point when stretched. The squeezed side alone gives a dE/d ln V of 4.02 eV and the stretched side 2.60, and neither counts as a result.", "The least direct gap changes by −76 meV when squeezed and by +78 meV when stretched, so its dE/d ln V is 3.85 eV and its dE/dP is −117.4 meV per GPa.", "The integral of the spin density's size, which is 0.30 μB per atom, changes by 0.00% when squeezed and by 0.00% when stretched, so d ln m/d ln V is 0.00. The net moment doesn't change.", "The remaining notes are on the crystal's structure and ground state.", "The magnetic order is undecided, since the lowest states are too close to rank with confidence.", "A further run with spin–orbit coupling ended with markedly other moments than the ground state's, which may or may not be the coupling's doing."]}, "run_times": {"this_property": ["r²SCAN+rVV10 relaxation in a fixed cell, 7 runs (17 atoms, 100 k-points, spin-polarised): from 17 s (3 steps) to 76 s (5 steps) on 16 vCPUs, summing to 3.8 min.", "r²SCAN+rVV10 single point with band energies, 3 runs (17 atoms, 100 k-points, spin-polarised): from 11 s (bands at 17 k-points) to 12 s (bands at 16 k-points) on 16 vCPUs (AMD EPYC), summing to 35 s.", "Together these used 70 vCPU-minutes."]}}